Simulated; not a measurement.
{"formula": "FeScF6", "space_group": "R-3", "property": "electric field gradients and quadrupole couplings", "method": {"name": "r²SCAN+U (U = 2.5 eV on Fe)", "program": "dft", "known_error": "In our tests on 74 crystals, none a known magnet or with a U, 83 quadrupole couplings lay typically 10% from the measured ones, but small ones can be far off, and in four salts with nearly degenerate d orbitals Fe's Mössbauer splittings were mostly 1.6 to 3 times too large."}, "notes": ["The gradients are for atoms at rest. Vzz is the tensor's principal value of largest size. A coupling is the size of eQVzz/h, for the isotope's tabulated quadrupole moment Q (Stone, IAEA, INDC(NDS)-0833, 2021).", "The gradients are those of the magnetic state, whose order, uneven filling of the orbitals or slight distortion can give a site a gradient or an asymmetry that the structure's symmetry forbids. Where it makes a site's atoms differ, the largest is given. An NQR line leaves out the hyperfine field of that order, which would split it.", "The remaining notes are on the crystal's structure and ground state.", "In our tests on five chlorides and bromides, the gap in r²SCAN with a U was up to 1.5 eV too narrow. We have tested no fluoride, whose gap may be several eV too narrow.", "r²SCAN+U can choose the wrong magnetic order, or give one to a crystal that really has none."], "structure": {"cell": {"a": 5.321, "c": 13.725}, "sites": [["Fe", "3a", 0, 0, 0], ["Sc", "3b", 0, 0, 0.5], ["F", "18f", 0.0712, 0.3258, 0.0816]], "relaxed_in": "r²SCAN+U (U = 2.5 eV on Fe)", "starting_structure": "a calculated one from the Open Quantum Materials Database"}, "values": {"sites": {"Fe": {"Vzz_1e21_V_per_m2": -0.24, "asymmetry": 0.0}, "Sc": {"Vzz_1e21_V_per_m2": -0.23, "asymmetry": 0.0, "Vzz_axis": "along c", "isotope": "45Sc", "quadrupole_coupling_size_MHz": 1.22, "highest_NQR_line_MHz": 0.261}, "F": {"Vzz_1e21_V_per_m2": 8.54, "asymmetry": 0.11}}}, "ground_state": {"method": "r²SCAN+U", "program": "dft", "energy_above_hull_meV_per_atom": 8, "magnetic_order": "antiferromagnetic"}, "run_times": {"this_property": ["r²SCAN+U single point with electric field gradients (16 atoms, 196 k-points, spin-polarised): 10 s on 16 vCPUs (AMD EPYC)."]}}